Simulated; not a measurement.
{"formula": "RaNiF4", "space_group": "Cmc2_1", "property": "relaxed structure and formation energy", "method": {"name": "r²SCAN+U (U = 2.4 eV on Ni)", "program": "dft", "known_error": "On oxides and halides with a U in our tests, it missed measured formation enthalpies by 0.03 eV per atom and volumes by 1% on average."}, "notes": ["DFT took every step of the relaxation. No distortion of lower symmetry was looked for, except any that an order of spins or orbitals brings, so the crystal may be unstable against one.", "The values with spin–orbit coupling rest on a further run, with no atom moved and the spins started along c. All the others leave it out.", "The hull is built from a list of measured and predicted phases of these elements, in the same method. Most of those were relaxed by a learned potential and then loosely by DFT, which in a few left the potential's cell as it was.", "The energies of the metals with a U, and of O₂, F₂ and Cl₂, each have a shift that is fitted to measured formation enthalpies.", "In our tests on fluorides of Cr and Co, the method favoured the metal's higher valence by about 0.2 eV per metal atom, which bears on the energy above the hull.", "A label such as F1 counts that element's sites, in the structure's order.", "The formation energy is relative to bcc Ra, Ni's fitted energy and F₂'s fitted energy.", "Our list of phases has no other structure of this formula, so none was compared.", "Nearly all the compounds of Ra from which the hull is built are copies of like elements' compounds, so a missing competing phase is likelier than usual.", "Radium has no stable isotope, so this crystal is radioactive.", "Its gap is called direct or indirect in the zone of the magnetic cell, which is twice as large as the crystal's primitive cell and folds its bands.", "In our tests on five chlorides and bromides, the gap in r²SCAN with a U was up to 1.5 eV too narrow. We have tested no fluoride, whose gap may be several eV too narrow.", "r²SCAN+U can choose the wrong magnetic order, or give one to a crystal that really has none."], "caution": "Some of these results are doubtful; see the notes after them.", "values": {"formation_energy_eV_per_atom": -3.229, "energy_above_hull_meV_per_atom": 4, "band_gap_eV": 4.96, "gap_is_direct": true, "least_direct_gap_eV": 4.96, "density_g_per_cm3": 6.68, "volume_Å3_per_atom": 14.95, "magnetic_order": "antiferromagnetic", "kind_of_order_is_decided_in_this_method": true, "net_moment_μB_per_formula_unit": 0.0, "formation_energy_with_spin_orbit_eV_per_atom": -3.226, "band_gap_with_spin_orbit_eV": 4.91, "dimensions_of_bonding": 3, "is_polar": true, "nearest_neighbours_Å": {"Ni–F": 1.95, "Ra–F": 2.71}, "neighbours": {"Ra": "11 F at 2.71 to 3.18 Å [2 more F at 3.43 Å]", "Ni": "6 F at 1.95 to 2.12 Å [NiF₆ octahedron, angles 84 to 96°]", "F1": "2 Ni at 2.12 Å (173° apart) and 3 Ra (1 at 2.98, 1 at 3.11 and 1 at 3.18 Å)", "F2": "1 Ni at 1.95 Å and 3 Ra (2 at 2.74 and 1 at 2.81 Å)", "F3": "1 Ni at 1.95 Å and 3 Ra (2 at 2.71 and 1 at 2.93 Å)", "F4": "2 Ni at 1.98 and 2.00 Å (170° apart) and 2 Ra at 3.09 Å"}, "shortest_distances_of_other_pairs_Å": {"Ra–Ni": 3.63, "Ni–Ni": 3.96}, "lowest_mixture_of_other_formulas": [{"formula": "Ra2Ni3F10", "space_group": "C2/m", "share_of_atoms": 0.625, "formation_energy_eV_per_atom": -3.057, "structure_is_by_analogy": true}, {"formula": "Ra2NiF6", "space_group": "I4/mmm", "share_of_atoms": 0.375, "formation_energy_eV_per_atom": -3.525, "structure_is_by_analogy": true}], "energy_above_that_mixture_meV_per_atom": 4}, "structure": {"cell": {"a": 4.239, "b": 14.395, "c": 5.881}, "sites": [["Ra", "4a", 0, 0.1381, 0], ["Ni", "4a", 0, 0.4077, 0.012], ["F", "4a", 0, 0.0827, 0.5117], ["F", "4a", 0, 0.3077, 0.2362], ["F", "4a", 0, 0.3179, 0.7648], ["F", "4a", 0, 0.491, 0.2838]], "relaxed_in": "r²SCAN+U (U = 2.4 eV on Ni)", "before_relaxation": {"source": "a guess, made by putting other elements into another crystal's structure, with its cell estimated from like compounds, by learned potentials and a fit to DFT's volumes", "space_group": "Cmc2_1", "cell": {"a": 4.396, "b": 14.068, "c": 5.71}, "sites": [["Ra", "4a", 0, 0.1453, 0], ["Ni", "4a", 0, 0.4129, 0.0423], ["F", "4a", 0, 0.0787, 0.5467], ["F", "4a", 0, 0.301, 0.2362], ["F", "4a", 0, 0.3343, 0.7695], ["F", "4a", 0, 0.472, 0.3607]]}}, "notes_on_the_results": {"notes": ["The crystal's relaxation moved far from the starting structure.", "Through its 11 F, Ra shares faces with 2 Ra and 2 Ni, edges with 6 Ra and 5 Ni, and corners with 2 Ra. Through its 6 F, Ni shares faces with 2 Ra, edges with 5 Ra, and corners with 4 Ni (Ni–F–Ni 170 to 173°).", "Occupations of the d shells' natural orbitals, out of 1 for each spin, with U = 2.4 eV on Ni: Ni, majority 1.00 × 4, 0.99 and minority 1.00 × 3, 0.12, 0.09."]}, "run_times": {"relaxation_and_ground_state": ["r²SCAN+U single point, 10 runs: from 14 s (12 atoms, 48 k-points, light settings) to 88 s (12 atoms, 216 k-points, spin-polarised) on 4 vCPUs, summing to 6.2 min.", "r²SCAN+U single point, 2 runs (24 atoms, spin-polarised): 10 s (24 k-points, light settings) and 54 s (120 k-points) on 16 vCPUs (AMD EPYC).", "r²SCAN+U relaxation (12 atoms, 48 k-points, spin-polarised, 9 steps): 2.5 min on 4 vCPUs (AMD EPYC).", "r²SCAN+U relaxation (24 atoms, 24 k-points, spin-polarised, 9 steps): 2.9 min on 16 vCPUs (Intel Xeon).", "r²SCAN+U single point with band energies, 3 runs (24 atoms, spin-polarised): from 48 s (18 k-points, bands at 12 k-points) to 3.3 min (120 k-points, bands at 84 k-points) on 16 vCPUs (Intel Xeon), summing to 6.4 min.", "r²SCAN+U+SOC single point with band energies (24 atoms, 18 k-points, bands at 12 k-points): 2.1 min on 16 vCPUs (AMD EPYC).", "Together these used 3.9 vCPU-hours."]}}